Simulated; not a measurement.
{"formula": "C13H12Cl2N2OZn", "space_group": "P-1", "property": "orbital make-up of the electronic states", "method": {"name": "r²SCAN+rVV10, with Löwdin's projections of the states", "program": "our DFT code", "known_error": "In our tests on 61 crystals, our DFT code and VASP agreed within 0.05 eV on a centre and 1 point on a share nine times in ten, but another choice of orbitals often changes a share by 10 to 60% of itself, and typically moves a centre by 0.1 eV, or by 0.3 for an early metal's d and 0.7 for a metal's p."}, "notes": ["Our DFT code projects the states on free atoms' orbitals, made orthogonal by Löwdin's method, and our own script averages over energy, so counts and shares are approximate.", "A shell's centre is the mean energy of the middle 80% of its filled states, over all its element's atoms, and its marks are the means around their 10% and 90% points. Its count includes its share of the bonds, so a formally empty shell has one too.", "What a shell has below the lowest energy that is counted, as in the 2s bands of N, O and F, is left out, so its count can be short.", "In our tests against measurement (in arXiv:1505.05245 and arXiv:2007.11150), r²SCAN put the d states of Zn and Cd 1.6 to 3.2 eV too high.", "Energies are from the valence-band top, and states are counted down to −12 eV, or −17 for Zn 3d. A shell may have gaps between its marks, so its centre is a mean and needn't be a level. Weight in a distant band can pull a mark far out, and the centre too.", "The shares of the highest filled and the lowest empty state are means over any states that are degenerate with them. Those within 0.3 eV can differ, since a flatter band nearby can outweigh that state.", "The rest of the states lies in shells that aren't named, such as most elements' outer s, or in no orbital, as between the atoms. Most metals' empty p shells aren't projected on, so their neighbours' counts and shares take in part of that weight.", "The remaining notes are on the crystal's structure and ground state.", "In a crystal of molecules, the gap in r²SCAN+rVV10 was typically 35 to 45% narrower than by G₀W₀ in our tests."], "structure": {"cell": {"a": 8.005, "b": 9.03, "c": 10.727, "alpha": 87.63, "beta": 77.08, "gamma": 64.55}, "sites": [["N", "2i", 0.0254, 0.3286, 0.4088], ["N", "2i", 0.0578, 0.5145, 0.212], ["H", "2i", 0.0604, 0.9398, 0.7919], ["H", "2i", 0.0575, 0.2171, 1.0165], ["H", "2i", 0.2004, 0.8316, 0.0208], ["H", "2i", 0.2395, 0.9258, 0.2814], ["H", "2i", 0.2669, 0.6788, 0.8938], ["H", "2i", 0.2633, 0.5814, 0.5896], ["H", "2i", 0.2633, 0.7442, 0.46], ["H", "2i", 0.3163, 0.1735, 0.5067], ["H", "2i", 0.3386, -0.0103, 0.6871], ["H", "2i", 0.368, 0.215, 0.9301], ["H", "2i", 0.4077, 0.3892, 0.7447], ["H", "2i", 0.438, 0.6767, 0.9749], ["Zn", "2i", 0.2613, 0.336, 0.2883], ["C", "2i", 0.0255, 0.228, 0.5123], ["C", "2i", 0.0503, 0.022, 0.7142], ["C", "2i", 0.0779, 0.6087, 0.1165], ["C", "2i", 0.0748, 0.2917, 0.9377], ["C", "2i", 0.119, 0.9016, 0.3267], ["C", "2i", 0.1144, 0.4826, 0.739], ["C", "2i", 0.1256, 0.5845, 0.632], ["C", "2i", 0.1323, 0.7991, 0.4273], ["C", "2i", 0.1951, 0.151, 0.5538], ["C", "2i", 0.2075, 0.0485, 0.6546], ["C", "2i", 0.25, 0.2914, 0.8885], ["C", "2i", 0.2726, 0.3869, 0.7865], ["C", "2i", 0.2896, 0.7035, 0.9859], ["O", "2i", 0.2543, 0.5954, 0.0791], ["Cl", "2i", 0.4012, 0.1094, 0.1593], ["Cl", "2i", 0.4586, 0.3866, 0.3727]], "relaxed_in": "r²SCAN+rVV10", "starting_structure": "a measured one from the Crystallography Open Database"}, "values": {"filled_shells": {"N 2p": {"electrons_per_atom": 3.6, "centre_eV": -4.71, "lower_mark_eV": -9.5, "upper_mark_eV": -1.4}, "H 1s": {"electrons_per_atom": 0.7, "centre_eV": -5.51, "lower_mark_eV": -9.3, "upper_mark_eV": -2.8}, "Zn 3d": {"electrons_per_atom": 10.0, "centre_eV": -5.13, "lower_mark_eV": -5.8, "upper_mark_eV": -3.4}, "C 2p": {"electrons_per_atom": 2.7, "centre_eV": -4.78, "lower_mark_eV": -9.0, "upper_mark_eV": -0.9}, "O 2p": {"electrons_per_atom": 4.1, "centre_eV": -4.7, "lower_mark_eV": -8.1, "upper_mark_eV": -1.2}, "Cl 3p": {"electrons_per_atom": 5.7, "centre_eV": -1.36, "lower_mark_eV": -3.5, "upper_mark_eV": -0.7}}, "shares_within_0.3_eV_of_the_valence_band_top_percent": {"C 2p": 87, "N 2p": 6, "O 2p": 3, "Cl 3p": 3, "the rest": 1}, "shares_within_0.3_eV_of_the_conduction_band_bottom_percent": {"C 2p": 68, "N 2p": 27, "Cl 3p": 1, "the rest": 3}, "shares_of_the_highest_filled_state_percent": {"C 2p": 89, "N 2p": 5, "O 2p": 3, "Cl 3p": 2, "the rest": 1}, "shares_of_the_lowest_empty_state_percent": {"C 2p": 68, "N 2p": 27, "Cl 3p": 1, "the rest": 3}}, "ground_state": {"method": "r²SCAN+rVV10", "program": "our DFT code", "energy_above_hull_meV_per_atom": 217, "magnetic_order": "none"}, "notes_on_the_results": {"notes": ["The remaining notes are on the crystal's structure and ground state.", "Its volume ends 7% smaller than in the measured structure from which it began. The calculation leaves out thermal and zero-point expansion."]}, "run_times": {"this_property": ["Our DFT code, r²SCAN+rVV10 single point with density of states (62 atoms, 36 k-points, 336-point k-mesh for the density of states): 5.2 min on 16 vCPUs (Intel Xeon)."]}}